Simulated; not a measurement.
{"formula": "Na2PtBr5", "space_group": "Cmcm", "property": "plasma frequency and Fermi velocity", "method": {"name": "r²SCAN+rVV10", "program": "The DFT code and BoltzTraP2 26.3.1", "known_error": "In our tests on 28 metals, its plasma frequencies missed the measured ones by 13% in the median and were mostly too high, most of all in the magnets Fe and FeSn, at 1.7 and 2.6 times the measured."}, "notes": ["BoltzTraP2 interpolated the bands from 220 irreducible k-points. The sums over the Fermi surface are at 300 K, without spin–orbit coupling. The plasma frequency is Drude's, unscreened. All electrons are taken to have one mean free path λ, which isn't calculated. Correlations that make electrons heavier are left out."], "caution": "Some of these results are doubtful; see the notes after them.", "values": {"plasma_frequency_eV": 2.57, "rms_fermi_velocity_1e5_m_per_s": 10.9, "resistivity_times_mean_free_path_1e-16_ohm_m2": 80.9, "lowest_plasma_frequency_eV": 0.1, "highest_plasma_frequency_eV": 4.44, "resistivity_times_mean_free_path_along_best_axis_1e-16_ohm_m2": 27.0, "resistivity_times_mean_free_path_along_worst_axis_1e-16_ohm_m2": null}, "structure": {"cell": {"a": 5.573, "b": 13.104, "c": 12.768}, "sites": [["Na", "8f", 0, 0.1709, 0.0759], ["Pt", "4c", 0, 0.8111, 0.25], ["Br", "4c", 0, 0.3118, 0.25], ["Br", "8f", 0, 0.0563, 0.6154], ["Br", "8f", 0, 0.3225, 0.611]], "relaxed_in": "r²SCAN+rVV10", "starting_structure": "a calculated one from the Alexandria database"}, "ground_state": {"method": "r²SCAN+rVV10", "program": "dft", "energy_above_hull_meV_per_atom": 68, "magnetic_order": "none"}, "notes_on_the_results": {"notes": ["The plasma frequency is 4.44 eV along a, 0.21 along c and 0.10 along b, with a root mean square of 2.57. On their own k-mesh, these sums have 0.062 states per eV and atom at the Fermi level.", "The resistivity times λ is 27.0 × 10⁻¹⁶ Ω m² along a, 12000 along c and 55000 along b, with a harmonic mean of 80.9. A product of over 999 isn't given as a value, since it is only rough, and the k-mesh's noise can make it far too low.", "A plasma frequency under 0.2 eV may be mostly the k-mesh's noise.", "Its free electrons move almost only along one direction. Such a metal often opens a gap by a Peierls distortion, which needs a larger cell or less symmetry than the relaxation allows.", "The remaining notes are on the crystal's structure and ground state.", "In our runs, under 1% of the halogen-rich crystals that began from a measured structure were metals without moments. So the real crystal may distort, split its valences or take moments, and have a gap, though HSE06 seldom opened one in such a metal's own structure."]}, "run_times": {"this_property": ["r²SCAN+rVV10 single point with band energies, 5 runs (16 atoms, 120 k-points): from 16 s (bands at 40 k-points) to 43 s (bands at 320 k-points) on 16 vCPUs (Intel Xeon), summing to 2.5 min.", "BoltzTraP2, band interpolation and Boltzmann transport, 3 runs (16 atoms, 2 bands): from 2 s (40 irreducible k-points) to 3 s (92 irreducible k-points) on 4 vCPUs (AMD EPYC), summing to 7 s.", "Together these used 41 vCPU-minutes."]}}